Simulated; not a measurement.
{"material": "amorphous B₀.₆Ge₀.₄O₁.₇ on GaN", "family": "amorphous insulators on GaN and silicon carbide", "design": {"channel": "GaN", "host": "B", "guest": "Ge", "share": 0.4, "nitrogen": 0}, "what": "one periodic stack of amorphous B₀.₆Ge₀.₄O₁.₇ and GaN(0001), with two interfaces", "formula": "Ga120B28Ge19H18N120O89", "method": "Quenched from the melt with the learned potential PET-MAD, and partly relaxed in r²SCAN with the channel's inner planes held. The barriers use this stack's line-up, HSE06 edges for the channel, and dielectric-dependent PBE0 edges for the vibrating glass. The channel is two mirrored halves, whose backs are capped with hydrogen and face each other across a gap.", "check_against_measurements": {"summary": "Barriers for holes were compared with 18 photoemission values from three groups, mostly of simple oxides on GaN. A change of insulator within one group's values was 0.63 eV off, against 1.03 eV for predicting no change, but among the metal oxides alone it was hardly better than predicting no change. Barriers for electrons failed the same check (1.6 eV off, no better than no change), and oxynitrides, the interface's own dipole and the other properties are unchecked.", "properties": {"barrier for holes": {"bar": "missed, with an error in a change of 0.63 eV, where 0.5 was allowed and predicting no change gives 1.03", "least_change_taken_as_resolved": "0.65 eV"}}, "failed": {"barrier for electrons": "an error in a change of 1.63 eV, against a bar of 0.50 and 1.60 for predicting no change"}}, "known_limit": "Against 12 measured cases on GaN and SiC, ten of this method's conduction edges were within about 0.8 eV, as often high as low. MgO's was about 3 eV too low, and that of an oxide of Al and Ti 1.5 eV too high. So a change in the barrier for electrons between insulators was no better than predicting none.", "caveats": ["By our own rule, a cell is partly crystallised if its cations' strongest Bragg peak is over half a perfect crystal's. Glassy ones have 0.15 to 0.4 of it, and some lie between.", "The hybrid's gaps of these glasses can miss those of real films by about 2 eV either way. Silica's is 9.9 eV against a measured 8.9 (Afanas'ev and Stesmans, 2000), and MgO's barriers on GaN are 2.3 eV for holes and 0.1 for electrons, against a measured 1.2 and 2.8 (Supardan and colleagues, 2019)."], "quench_ps": 14.1, "partly_crystallised": false, "strongest_bragg_peak_of_the_cations": 0.199, "barriers_ev": {"electrons": 3.553, "holes": 1.834}, "r2scan_gap_at_one_k_point_ev": 0.116, "largest_force_left_ev_angstrom": 0.136, "structure_from_learned_potential": {"lattice_angstrom": [[9.567, 5.524, 0.0], [-9.567, 5.524, 0.0], [0.0, 0.0, 48.219]], "sites_fractional": [["Ga", 0.9956, 0.4932, 0.5815], ["Ga", 0.1678, 0.8369, 0.5806], ["Ga", 0.9992, 0.9989, 0.5821], ["Ga", 0.1649, 0.3392, 0.5828], ["Ga", 0.3343, 0.6635, 0.5824], ["Ga", 0.3374, 0.1713, 0.5802], ["Ga", 0.5011, 0.4964, 0.5819], ["Ga", 0.6739, 0.8353, 0.583], ["Ga", 0.4985, 0.0007, 0.5847], ["Ga", 0.6694, 0.3322, 0.5816], ["Ga", 0.8358, 0.6657, 0.5815], ["Ga", 0.84, 0.1671, 0.581], ["N", 0.1644, 0.6652, 0.57], ["N", 0.3365, 0.0025, 0.5679], ["N", 0.1656, 0.1698, 0.5705], ["N", 0.3345, 0.4975, 0.5683], ["N", 0.5026, 0.8343, 0.571], ["N", 0.5054, 0.3337, 0.5675], ["N", 0.6682, 0.6661, 0.5694], ["N", 0.8362, 0.9996, 0.5677], ["N", 0.6686, 0.1633, 0.5699], ["N", 0.8347, 0.4997, 0.5679], ["N", 0.0006, 0.8351, 0.568], ["N", 0.0024, 0.3356, 0.5668], ["Ga", 0.1661, 0.666, 0.5286], ["Ga", 0.3346, 0.0005, 0.5279], ["Ga", 0.1659, 0.1673, 0.5287], ["Ga", 0.3333, 0.4993, 0.5282], ["Ga", 0.5008, 0.8341, 0.5293], ["Ga", 0.5013, 0.3339, 0.5276], ["Ga", 0.6669, 0.6667, 0.5286], ["Ga", 0.8337, 0.9998, 0.5278], ["Ga", 0.6666, 0.1658, 0.5288], ["Ga", 0.8336, 0.4999, 0.5278], ["Ga", 0.9999, 0.8337, 0.5278], ["Ga", 0.0005, 0.3337, 0.5274], ["N", 0.0, 0.5, 0.5147], ["N", 0.1667, 0.8333, 0.5147], ["N", 0.0, 0.0, 0.5147], ["N", 0.1667, 0.3333, 0.5147], ["N", 0.3333, 0.6667, 0.5147], ["N", 0.3333, 0.1667, 0.5147], ["N", 0.5, 0.5, 0.5147], ["N", 0.6667, 0.8333, 0.5147], ["N", 0.5, 0.0, 0.5147], ["N", 0.6667, 0.3333, 0.5147], ["N", 0.8333, 0.6667, 0.5147], ["N", 0.8333, 0.1667, 0.5147], ["Ga", 0.0, 0.5, 0.4742], ["Ga", 0.1667, 0.8333, 0.4742], ["Ga", 0.0, 0.0, 0.4742], ["Ga", 0.1667, 0.3333, 0.4742], ["Ga", 0.3333, 0.6667, 0.4742], ["Ga", 0.3333, 0.1667, 0.4742], ["Ga", 0.5, 0.5, 0.4742], ["Ga", 0.6667, 0.8333, 0.4742], ["Ga", 0.5, 0.0, 0.4742], ["Ga", 0.6667, 0.3333, 0.4742], ["Ga", 0.8333, 0.6667, 0.4742], ["Ga", 0.8333, 0.1667, 0.4742], ["N", 0.1667, 0.6667, 0.4609], ["N", 0.3333, 1.0, 0.4609], ["N", 0.1667, 0.1667, 0.4609], ["N", 0.3333, 0.5, 0.4609], ["N", 0.5, 0.8333, 0.4609], ["N", 0.5, 0.3333, 0.4609], ["N", 0.6667, 0.6667, 0.4609], ["N", 0.8333, 1.0, 0.4609], ["N", 0.6667, 0.1667, 0.4609], ["N", 0.8333, 0.5, 0.4609], ["N", 0.0, 0.8333, 0.4609], ["N", 1.0, 0.3333, 0.4609], ["Ga", 0.1667, 0.6667, 0.4203], ["Ga", 0.3333, 1.0, 0.4203], ["Ga", 0.1667, 0.1667, 0.4203], ["Ga", 0.3333, 0.5, 0.4203], ["Ga", 0.5, 0.8333, 0.4203], ["Ga", 0.5, 0.3333, 0.4203], ["Ga", 0.6667, 0.6667, 0.4203], ["Ga", 0.8333, 1.0, 0.4203], ["Ga", 0.6667, 0.1667, 0.4203], ["Ga", 0.8333, 0.5, 0.4203], ["Ga", 0.0, 0.8333, 0.4203], ["Ga", 1.0, 0.3333, 0.4203], ["N", 0.0, 0.5, 0.407], ["N", 0.1667, 0.8333, 0.407], ["N", 0.0, 0.0, 0.407], ["N", 0.1667, 0.3333, 0.407], ["N", 0.3333, 0.6667, 0.407], ["N", 0.3333, 0.1667, 0.407], ["N", 0.5, 0.5, 0.407], ["N", 0.6667, 0.8333, 0.407], ["N", 0.5, 0.0, 0.407], ["N", 0.6667, 0.3333, 0.407], ["N", 0.8333, 0.6667, 0.407], ["N", 0.8333, 0.1667, 0.407], ["Ga", 0.0, 0.5, 0.3664], ["Ga", 0.1667, 0.8333, 0.3664], ["Ga", 0.0, 0.0, 0.3664], ["Ga", 0.1667, 0.3333, 0.3664], ["Ga", 0.3333, 0.6667, 0.3664], ["Ga", 0.3333, 0.1667, 0.3664], ["Ga", 0.5, 0.5, 0.3664], ["Ga", 0.6667, 0.8333, 0.3664], ["Ga", 0.5, 0.0, 0.3664], ["Ga", 0.6667, 0.3333, 0.3664], ["Ga", 0.8333, 0.6667, 0.3664], ["Ga", 0.8333, 0.1667, 0.3664], ["N", 0.1667, 0.6667, 0.3532], ["N", 0.3333, 1.0, 0.3532], ["N", 0.1667, 0.1667, 0.3532], ["N", 0.3333, 0.5, 0.3532], ["N", 0.5, 0.8333, 0.3532], ["N", 0.5, 0.3333, 0.3532], ["N", 0.6667, 0.6667, 0.3532], ["N", 0.8333, 1.0, 0.3532], ["N", 0.6667, 0.1667, 0.3532], ["N", 0.8333, 0.5, 0.3532], ["N", 0.0, 0.8333, 0.3532], ["N", 1.0, 0.3333, 0.3532], ["H", 0.3333, 1.0, 0.332], ["H", 0.1667, 0.1667, 0.332], ["H", 0.3333, 0.5, 0.332], ["H", 0.5, 0.8333, 0.332], ["H", 0.6667, 0.6667, 0.332], ["H", 0.6667, 0.1667, 0.332], ["H", 0.8333, 0.5, 0.332], ["H", 0.0, 0.8333, 0.332], ["H", 1.0, 0.3333, 0.332], ["Ga", 0.9921, 0.4956, 0.9993], ["Ga", 0.1618, 0.8377, 0.9989], ["Ga", 0.9977, 0.996, 0.0036], ["Ga", 0.1669, 0.3351, 0.0023], ["Ga", 0.3313, 0.6654, 0.9981], ["Ga", 0.3326, 0.1632, 0.0072], ["Ga", 0.4961, 0.4936, 0.9995], ["Ga", 0.6615, 0.8286, 0.0011], ["Ga", 0.5061, 0.0015, 0.0001], ["Ga", 0.6687, 0.3357, 0.0035], ["Ga", 0.83, 0.666, 0.9988], ["Ga", 0.8348, 0.1646, 0.0033], ["N", 0.1617, 0.6672, 0.0105], ["N", 0.3356, 0.997, 0.0132], ["N", 0.1666, 0.1651, 0.0146], ["N", 0.3344, 0.5008, 0.0131], ["N", 0.495, 0.8314, 0.0134], ["N", 0.4993, 0.33, 0.0147], ["N", 0.6618, 0.6605, 0.0127], ["N", 0.8309, 0.9957, 0.0146], ["N", 0.6703, 0.1691, 0.0144], ["N", 0.8327, 0.504, 0.0143], ["N", 0.9951, 0.8294, 0.0141], ["N", 0.9992, 0.3339, 0.0144], ["Ga", 0.1661, 0.6666, 0.0526], ["Ga", 0.3336, 0.9975, 0.0544], ["Ga", 0.1657, 0.1668, 0.0554], ["Ga", 0.3344, 0.5013, 0.0537], ["Ga", 0.4988, 0.8324, 0.0537], ["Ga", 0.5012, 0.3348, 0.0553], ["Ga", 0.6667, 0.6657, 0.0535], ["Ga", 0.8324, 0.9988, 0.0548], ["Ga", 0.6669, 0.1666, 0.0547], ["Ga", 0.8347, 0.502, 0.0543], ["Ga", 0.9991, 0.8316, 0.0542], ["Ga", 0.9998, 0.3342, 0.0545], ["N", 0.0, 0.5, 0.0671], ["N", 0.1667, 0.8333, 0.0671], ["N", 0.0, 0.0, 0.0671], ["N", 0.1667, 0.3333, 0.0671], ["N", 0.3333, 0.6667, 0.0671], ["N", 0.3333, 0.1667, 0.0671], ["N", 0.5, 0.5, 0.0671], ["N", 0.6667, 0.8333, 0.0671], ["N", 0.5, 0.0, 0.0671], ["N", 0.6667, 0.3333, 0.0671], ["N", 0.8333, 0.6667, 0.0671], ["N", 0.8333, 0.1667, 0.0671], ["Ga", 0.0, 0.5, 0.1077], ["Ga", 0.1667, 0.8333, 0.1077], ["Ga", 0.0, 0.0, 0.1077], ["Ga", 0.1667, 0.3333, 0.1077], ["Ga", 0.3333, 0.6667, 0.1077], ["Ga", 0.3333, 0.1667, 0.1077], ["Ga", 0.5, 0.5, 0.1077], ["Ga", 0.6667, 0.8333, 0.1077], ["Ga", 0.5, 0.0, 0.1077], ["Ga", 0.6667, 0.3333, 0.1077], ["Ga", 0.8333, 0.6667, 0.1077], ["Ga", 0.8333, 0.1667, 0.1077], ["N", 0.1667, 0.6667, 0.121], ["N", 0.3333, 1.0, 0.121], ["N", 0.1667, 0.1667, 0.121], ["N", 0.3333, 0.5, 0.121], ["N", 0.5, 0.8333, 0.121], ["N", 0.5, 0.3333, 0.121], ["N", 0.6667, 0.6667, 0.121], ["N", 0.8333, 1.0, 0.121], ["N", 0.6667, 0.1667, 0.121], ["N", 0.8333, 0.5, 0.121], ["N", 0.0, 0.8333, 0.121], ["N", 1.0, 0.3333, 0.121], ["Ga", 0.1667, 0.6667, 0.1616], ["Ga", 0.3333, 1.0, 0.1616], ["Ga", 0.1667, 0.1667, 0.1616], ["Ga", 0.3333, 0.5, 0.1616], ["Ga", 0.5, 0.8333, 0.1616], ["Ga", 0.5, 0.3333, 0.1616], ["Ga", 0.6667, 0.6667, 0.1616], ["Ga", 0.8333, 1.0, 0.1616], ["Ga", 0.6667, 0.1667, 0.1616], ["Ga", 0.8333, 0.5, 0.1616], ["Ga", 0.0, 0.8333, 0.1616], ["Ga", 1.0, 0.3333, 0.1616], ["N", 0.0, 0.5, 0.1749], ["N", 0.1667, 0.8333, 0.1749], ["N", 0.0, 0.0, 0.1749], ["N", 0.1667, 0.3333, 0.1749], ["N", 0.3333, 0.6667, 0.1749], ["N", 0.3333, 0.1667, 0.1749], ["N", 0.5, 0.5, 0.1749], ["N", 0.6667, 0.8333, 0.1749], ["N", 0.5, 0.0, 0.1749], ["N", 0.6667, 0.3333, 0.1749], ["N", 0.8333, 0.6667, 0.1749], ["N", 0.8333, 0.1667, 0.1749], ["Ga", 0.0, 0.5, 0.2155], ["Ga", 0.1667, 0.8333, 0.2155], ["Ga", 0.0, 0.0, 0.2155], ["Ga", 0.1667, 0.3333, 0.2155], ["Ga", 0.3333, 0.6667, 0.2155], ["Ga", 0.3333, 0.1667, 0.2155], ["Ga", 0.5, 0.5, 0.2155], ["Ga", 0.6667, 0.8333, 0.2155], ["Ga", 0.5, 0.0, 0.2155], ["Ga", 0.6667, 0.3333, 0.2155], ["Ga", 0.8333, 0.6667, 0.2155], ["Ga", 0.8333, 0.1667, 0.2155], ["N", 0.1667, 0.6667, 0.2287], ["N", 0.3333, 1.0, 0.2287], ["N", 0.1667, 0.1667, 0.2287], ["N", 0.3333, 0.5, 0.2287], ["N", 0.5, 0.8333, 0.2287], ["N", 0.5, 0.3333, 0.2287], ["N", 0.6667, 0.6667, 0.2287], ["N", 0.8333, 1.0, 0.2287], ["N", 0.6667, 0.1667, 0.2287], ["N", 0.8333, 0.5, 0.2287], ["N", 0.0, 0.8333, 0.2287], ["N", 1.0, 0.3333, 0.2287], ["H", 0.3333, 1.0, 0.2499], ["H", 0.1667, 0.1667, 0.2499], ["H", 0.3333, 0.5, 0.2499], ["H", 0.5, 0.8333, 0.2499], ["H", 0.6667, 0.6667, 0.2499], ["H", 0.6667, 0.1667, 0.2499], ["H", 0.8333, 0.5, 0.2499], ["H", 0.0, 0.8333, 0.2499], ["H", 1.0, 0.3333, 0.2499], ["O", 0.3713, 0.9282, 0.7299], ["O", 0.756, 0.7883, 0.9151], ["O", 0.2203, 0.4314, 0.705], ["B", 0.8605, 0.4319, 0.7461], ["B", 0.3368, 0.2029, 0.7348], ["O", 0.0981, 0.8356, 0.8691], ["O", 0.4692, 0.6342, 0.7829], ["O", 0.5224, 0.8463, 0.7412], ["O", 0.7456, 0.86, 0.7709], ["O", 0.4679, 0.4287, 0.9634], ["Ge", 0.6204, 0.8054, 0.9293], ["B", 0.8455, 0.9404, 0.6339], ["O", 0.8535, 0.514, 0.653], ["O", 0.4991, 0.4867, 0.619], ["Ge", 0.2463, 0.2905, 0.6946], ["B", 0.7371, 0.6893, 0.7227], ["Ge", 0.5556, 0.3783, 0.9408], ["O", 0.2348, 0.0098, 0.6627], ["Ge", 0.5804, 0.7439, 0.7571], ["O", 0.4711, 0.2124, 0.9266], ["O", 0.2801, 0.6964, 0.7482], ["O", 0.543, 0.0454, 0.9635], ["O", 0.2106, 0.5336, 0.9183], ["O", 0.6966, 0.3565, 0.6195], ["Ge", 0.6803, 0.0938, 0.941], ["Ge", 0.8066, 0.6689, 0.9258], ["B", 0.5836, 0.2469, 0.6817], ["O", 0.2509, 0.7416, 0.8998], ["O", 0.95, 0.6993, 0.8153], ["O", 0.6067, 0.1427, 0.6896], ["Ge", 0.1177, 0.3805, 0.8098], ["Ge", 0.1211, 0.6511, 0.7307], ["Ge", 0.3718, 0.0667, 0.6374], ["O", 0.2426, 0.2613, 0.7421], ["Ge", 0.0835, 0.9031, 0.6427], ["B", 0.4896, 0.1921, 0.821], ["O", 0.1609, 0.9136, 0.9647], ["Ge", 0.2682, 0.8719, 0.8769], ["O", 0.9394, 0.4163, 0.6199], ["O", 0.1172, 0.9358, 0.8094], ["O", 0.7304, 0.8635, 0.6193], ["B", 0.2475, 0.9327, 0.7308], ["O", 0.5773, 0.5026, 0.6702], ["O", 0.964, 0.2843, 0.66], ["Ge", 0.0068, 0.172, 0.9503], ["O", 0.75, 0.4033, 0.7631], ["O", 0.7443, 0.4893, 0.8282], ["Ge", 0.4587, 0.3725, 0.6462], ["O", 0.1926, 0.8908, 0.6175], ["O", 0.8465, 0.6838, 0.9612], ["O", 0.2883, 0.2017, 0.8997], ["O", 0.1219, 0.8098, 0.7289], ["O", 0.6524, 0.97, 0.9165], ["O", 0.8199, 0.0962, 0.7077], ["O", 0.9943, 0.422, 0.8235], ["B", 0.0346, 0.195, 0.855], ["O", 0.4535, 0.2602, 0.7539], ["O", 0.0904, 0.9663, 0.9216], ["O", 0.8496, 0.8128, 0.7317], ["B", 0.6599, 0.4935, 0.6895], ["B", 0.8586, 0.8962, 0.7536], ["O", 0.4072, 0.7786, 0.8089], ["Ge", 0.1064, 0.0975, 0.8983], ["O", 0.1869, 0.7639, 0.8146], ["B", 0.8021, 0.3628, 0.9517], ["O", 0.8619, 0.6574, 0.8619], ["O", 0.2946, 0.3234, 0.6593], ["O", 0.2743, 0.5349, 0.8127], ["B", 0.6969, 0.3736, 0.8446], ["O", 0.2222, 0.1694, 0.7948], ["B", 0.8549, 0.6184, 0.8341], ["O", 0.1267, 0.5827, 0.6988], ["O", 0.7658, 0.2692, 0.9303], ["O", 0.9437, 0.2294, 0.8672], ["O", 0.8913, 0.6808, 0.6177], ["O", 0.3135, 0.6462, 0.9612], ["O", 0.6682, 0.5009, 0.9177], ["O", 0.3152, 0.6323, 0.6192], ["B", 0.2313, 0.0684, 0.8084], ["O", 0.9071, 0.1763, 0.616], ["O", 0.2493, 0.0512, 0.7371], ["O", 0.6049, 0.6402, 0.7332], ["B", 0.824, 0.4246, 0.6306], ["Ge", 0.9498, 0.3874, 0.8584], ["B", 0.3186, 0.8066, 0.8236], ["B", 0.3275, 0.6183, 0.9345], ["O", 0.22, 0.5318, 0.6611], ["O", 0.5597, 0.2698, 0.8442], ["O", 0.8441, 0.9727, 0.6609], ["O", 0.4562, 0.6667, 0.9217], ["O", 0.3662, 0.8716, 0.849], ["O", 0.0163, 0.0191, 0.9641], ["Ge", 0.7284, 0.1791, 0.7169], ["B", 0.9814, 0.3013, 0.6305], ["O", 0.9837, 0.5498, 0.753], ["O", 0.1435, 0.3134, 0.9652], ["O", 0.1377, 0.3841, 0.621], ["O", 0.8388, 0.1314, 0.9638], ["O", 0.8609, 0.3509, 0.7248], ["Ge", 0.1198, 0.1726, 0.7671], ["B", 0.9001, 0.6479, 0.6444], ["O", 0.9727, 0.7581, 0.6626], ["O", 0.783, 0.3609, 0.864], ["O", 0.9539, 0.7018, 0.907], ["O", 0.5661, 0.1939, 0.799], ["B", 0.0873, 0.8029, 0.8136], ["B", 0.3898, 0.8224, 0.7392], ["B", 0.2293, 0.5188, 0.6338], ["O", 0.756, 0.6068, 0.7046], ["O", 0.9267, 0.4317, 0.9638], ["B", 0.1754, 0.5974, 0.898], ["O", 0.636, 0.1258, 0.7482], ["O", 0.0137, 0.1677, 0.9155], ["O", 0.4969, 0.2283, 0.6592], ["B", 0.3805, 0.6494, 0.7998], ["O", 0.0593, 0.2852, 0.7796], ["O", 0.3481, 0.1016, 0.8241], ["B", 0.0912, 0.96, 0.9495], ["Ge", 0.5919, 0.2422, 0.7638], ["Ge", 0.9292, 0.1322, 0.6786], ["O", 0.3628, 0.0274, 0.8957], ["O", 0.0396, 0.0785, 0.8656], ["B", 0.3726, 0.1463, 0.9057], ["O", 0.069, 0.5281, 0.8795], ["O", 0.9853, 0.9711, 0.6233], ["O", 0.1291, 0.2721, 0.8357], ["O", 0.3569, 0.1955, 0.6182], ["O", 0.6836, 0.3651, 0.9643], ["B", 0.1872, 0.5101, 0.6883], ["O", 0.3739, 0.2542, 0.7069], ["O", 0.9804, 0.0104, 0.7606], ["B", 0.972, 0.7304, 0.8789], ["O", 0.6523, 0.8337, 0.9643], ["O", 0.0774, 0.1426, 0.6934], ["O", 0.482, 0.0153, 0.6229], ["O", 0.6546, 0.3695, 0.6956]]}, "structure_after_r2scan": {"lattice_angstrom": [[9.567, 5.524, 0.0], [-9.567, 5.524, 0.0], [0.0, 0.0, 48.219]], "sites_fractional": [["Ga", 0.9946, 0.4948, 0.5807], ["Ga", 0.1654, 0.8357, 0.5806], ["Ga", 0.9984, 0.9989, 0.5824], ["Ga", 0.1626, 0.3386, 0.5825], ["Ga", 0.3355, 0.6641, 0.5826], ["Ga", 0.334, 0.17, 0.58], ["Ga", 0.5019, 0.4974, 0.5818], ["Ga", 0.6742, 0.8367, 0.5828], ["Ga", 0.4973, 0.0049, 0.5849], ["Ga", 0.6685, 0.3334, 0.5814], ["Ga", 0.8337, 0.6666, 0.5813], ["Ga", 0.8391, 0.1678, 0.5803], ["N", 0.1657, 0.6653, 0.57], ["N", 0.3345, 0.002, 0.5678], ["N", 0.1632, 0.1696, 0.57], ["N", 0.3347, 0.4968, 0.5685], ["N", 0.5024, 0.8369, 0.5714], ["N", 0.5037, 0.3333, 0.5675], ["N", 0.6673, 0.6677, 0.5688], ["N", 0.8365, 0.0006, 0.5674], ["N", 0.6679, 0.1646, 0.5695], ["N", 0.8333, 0.5007, 0.5675], ["N", 0.9992, 0.8356, 0.5677], ["N", 0.0021, 0.3371, 0.5663], ["Ga", 0.1663, 0.6661, 0.5287], ["Ga", 0.3345, 0.0005, 0.528], ["Ga", 0.1653, 0.1672, 0.5288], ["Ga", 0.3334, 0.499, 0.5284], ["Ga", 0.5009, 0.8347, 0.5296], ["Ga", 0.5011, 0.3339, 0.5278], ["Ga", 0.6669, 0.667, 0.5285], ["Ga", 0.834, 0.9998, 0.5278], ["Ga", 0.6663, 0.1659, 0.5288], ["Ga", 0.8333, 0.5001, 0.5278], ["Ga", 0.9997, 0.8339, 0.5279], ["Ga", 0.0006, 0.3339, 0.5272], ["N", 0.0, 0.5, 0.5147], ["N", 0.1667, 0.8333, 0.5147], ["N", 0.0, 0.0, 0.5147], ["N", 0.1667, 0.3333, 0.5147], ["N", 0.3333, 0.6667, 0.5147], ["N", 0.3333, 0.1667, 0.5147], ["N", 0.5, 0.5, 0.5147], ["N", 0.6667, 0.8333, 0.5147], ["N", 0.5, 0.0, 0.5147], ["N", 0.6667, 0.3333, 0.5147], ["N", 0.8333, 0.6667, 0.5147], ["N", 0.8333, 0.1667, 0.5147], ["Ga", 0.0, 0.5, 0.4742], ["Ga", 0.1667, 0.8333, 0.4742], ["Ga", 0.0, 0.0, 0.4742], ["Ga", 0.1667, 0.3333, 0.4742], ["Ga", 0.3333, 0.6667, 0.4742], ["Ga", 0.3333, 0.1667, 0.4742], ["Ga", 0.5, 0.5, 0.4742], ["Ga", 0.6667, 0.8333, 0.4742], ["Ga", 0.5, 0.0, 0.4742], ["Ga", 0.6667, 0.3333, 0.4742], ["Ga", 0.8333, 0.6667, 0.4742], ["Ga", 0.8333, 0.1667, 0.4742], ["N", 0.1667, 0.6667, 0.4609], ["N", 0.3333, 1.0, 0.4609], ["N", 0.1667, 0.1667, 0.4609], ["N", 0.3333, 0.5, 0.4609], ["N", 0.5, 0.8333, 0.4609], ["N", 0.5, 0.3333, 0.4609], ["N", 0.6667, 0.6667, 0.4609], ["N", 0.8333, 1.0, 0.4609], ["N", 0.6667, 0.1667, 0.4609], ["N", 0.8333, 0.5, 0.4609], ["N", 0.0, 0.8333, 0.4609], ["N", 1.0, 0.3333, 0.4609], ["Ga", 0.1667, 0.6667, 0.4203], ["Ga", 0.3333, 1.0, 0.4203], ["Ga", 0.1667, 0.1667, 0.4203], ["Ga", 0.3333, 0.5, 0.4203], ["Ga", 0.5, 0.8333, 0.4203], ["Ga", 0.5, 0.3333, 0.4203], ["Ga", 0.6667, 0.6667, 0.4203], ["Ga", 0.8333, 1.0, 0.4203], ["Ga", 0.6667, 0.1667, 0.4203], ["Ga", 0.8333, 0.5, 0.4203], ["Ga", 0.0, 0.8333, 0.4203], ["Ga", 1.0, 0.3333, 0.4203], ["N", 0.0, 0.5, 0.407], ["N", 0.1667, 0.8333, 0.407], ["N", 0.0, 0.0, 0.407], ["N", 0.1667, 0.3333, 0.407], ["N", 0.3333, 0.6667, 0.407], ["N", 0.3333, 0.1667, 0.407], ["N", 0.5, 0.5, 0.407], ["N", 0.6667, 0.8333, 0.407], ["N", 0.5, 0.0, 0.407], ["N", 0.6667, 0.3333, 0.407], ["N", 0.8333, 0.6667, 0.407], ["N", 0.8333, 0.1667, 0.407], ["Ga", 0.0, 0.5, 0.3664], ["Ga", 0.1667, 0.8333, 0.3664], ["Ga", 0.0, 0.0, 0.3664], ["Ga", 0.1667, 0.3333, 0.3664], ["Ga", 0.3333, 0.6667, 0.3664], ["Ga", 0.3333, 0.1667, 0.3664], ["Ga", 0.5, 0.5, 0.3664], ["Ga", 0.6667, 0.8333, 0.3664], ["Ga", 0.5, 0.0, 0.3664], ["Ga", 0.6667, 0.3333, 0.3664], ["Ga", 0.8333, 0.6667, 0.3664], ["Ga", 0.8333, 0.1667, 0.3664], ["N", 0.1667, 0.6667, 0.3532], ["N", 0.3333, 1.0, 0.3532], ["N", 0.1667, 0.1667, 0.3532], ["N", 0.3333, 0.5, 0.3532], ["N", 0.5, 0.8333, 0.3532], ["N", 0.5, 0.3333, 0.3532], ["N", 0.6667, 0.6667, 0.3532], ["N", 0.8333, 1.0, 0.3532], ["N", 0.6667, 0.1667, 0.3532], ["N", 0.8333, 0.5, 0.3532], ["N", 0.0, 0.8333, 0.3532], ["N", 1.0, 0.3333, 0.3532], ["H", 0.3333, 1.0, 0.332], ["H", 0.1667, 0.1667, 0.332], ["H", 0.3333, 0.5, 0.332], ["H", 0.5, 0.8333, 0.332], ["H", 0.6667, 0.6667, 0.332], ["H", 0.6667, 0.1667, 0.332], ["H", 0.8333, 0.5, 0.332], ["H", 0.0, 0.8333, 0.332], ["H", 1.0, 0.3333, 0.332], ["Ga", 0.9911, 0.4949, 0.9985], ["Ga", 0.1618, 0.8376, 0.9982], ["Ga", 0.9976, 0.9958, 0.003], ["Ga", 0.1671, 0.3354, 0.0017], ["Ga", 0.3311, 0.6654, 0.9978], ["Ga", 0.3325, 0.1639, 0.0061], ["Ga", 0.4962, 0.4948, 0.9991], ["Ga", 0.6614, 0.8287, 0.0003], ["Ga", 0.506, 0.0017, 0.9994], ["Ga", 0.6686, 0.3361, 0.0031], ["Ga", 0.8296, 0.6662, 0.9984], ["Ga", 0.8349, 0.1643, 0.0026], ["N", 0.161, 0.6667, 0.0102], ["N", 0.3358, 0.9974, 0.0128], ["N", 0.1664, 0.1653, 0.0145], ["N", 0.3341, 0.5009, 0.013], ["N", 0.4958, 0.8319, 0.013], ["N", 0.4993, 0.3306, 0.0144], ["N", 0.6619, 0.6613, 0.0126], ["N", 0.831, 0.9958, 0.0143], ["N", 0.6704, 0.1692, 0.014], ["N", 0.8329, 0.504, 0.014], ["N", 0.9955, 0.8297, 0.0139], ["N", 0.9992, 0.3341, 0.014], ["Ga", 0.1657, 0.6664, 0.0523], ["Ga", 0.3337, 0.9977, 0.0541], ["Ga", 0.1658, 0.1669, 0.0551], ["Ga", 0.3343, 0.5012, 0.0535], ["Ga", 0.4991, 0.8326, 0.0534], ["Ga", 0.501, 0.3347, 0.055], ["Ga", 0.6666, 0.6659, 0.0533], ["Ga", 0.8323, 0.9988, 0.0546], ["Ga", 0.667, 0.1667, 0.0544], ["Ga", 0.8347, 0.5021, 0.054], ["Ga", 0.999, 0.8316, 0.0541], ["Ga", 0.9998, 0.3342, 0.0542], ["N", 0.0, 0.5, 0.0671], ["N", 0.1667, 0.8333, 0.0671], ["N", 0.0, 0.0, 0.0671], ["N", 0.1667, 0.3333, 0.0671], ["N", 0.3333, 0.6667, 0.0671], ["N", 0.3333, 0.1667, 0.0671], ["N", 0.5, 0.5, 0.0671], ["N", 0.6667, 0.8333, 0.0671], ["N", 0.5, 0.0, 0.0671], ["N", 0.6667, 0.3333, 0.0671], ["N", 0.8333, 0.6667, 0.0671], ["N", 0.8333, 0.1667, 0.0671], ["Ga", 0.0, 0.5, 0.1077], ["Ga", 0.1667, 0.8333, 0.1077], ["Ga", 0.0, 0.0, 0.1077], ["Ga", 0.1667, 0.3333, 0.1077], ["Ga", 0.3333, 0.6667, 0.1077], ["Ga", 0.3333, 0.1667, 0.1077], ["Ga", 0.5, 0.5, 0.1077], ["Ga", 0.6667, 0.8333, 0.1077], ["Ga", 0.5, 0.0, 0.1077], ["Ga", 0.6667, 0.3333, 0.1077], ["Ga", 0.8333, 0.6667, 0.1077], ["Ga", 0.8333, 0.1667, 0.1077], ["N", 0.1667, 0.6667, 0.121], ["N", 0.3333, 1.0, 0.121], ["N", 0.1667, 0.1667, 0.121], ["N", 0.3333, 0.5, 0.121], ["N", 0.5, 0.8333, 0.121], ["N", 0.5, 0.3333, 0.121], ["N", 0.6667, 0.6667, 0.121], ["N", 0.8333, 1.0, 0.121], ["N", 0.6667, 0.1667, 0.121], ["N", 0.8333, 0.5, 0.121], ["N", 0.0, 0.8333, 0.121], ["N", 1.0, 0.3333, 0.121], ["Ga", 0.1667, 0.6667, 0.1616], ["Ga", 0.3333, 1.0, 0.1616], ["Ga", 0.1667, 0.1667, 0.1616], ["Ga", 0.3333, 0.5, 0.1616], ["Ga", 0.5, 0.8333, 0.1616], ["Ga", 0.5, 0.3333, 0.1616], ["Ga", 0.6667, 0.6667, 0.1616], ["Ga", 0.8333, 1.0, 0.1616], ["Ga", 0.6667, 0.1667, 0.1616], ["Ga", 0.8333, 0.5, 0.1616], ["Ga", 0.0, 0.8333, 0.1616], ["Ga", 1.0, 0.3333, 0.1616], ["N", 0.0, 0.5, 0.1749], ["N", 0.1667, 0.8333, 0.1749], ["N", 0.0, 0.0, 0.1749], ["N", 0.1667, 0.3333, 0.1749], ["N", 0.3333, 0.6667, 0.1749], ["N", 0.3333, 0.1667, 0.1749], ["N", 0.5, 0.5, 0.1749], ["N", 0.6667, 0.8333, 0.1749], ["N", 0.5, 0.0, 0.1749], ["N", 0.6667, 0.3333, 0.1749], ["N", 0.8333, 0.6667, 0.1749], ["N", 0.8333, 0.1667, 0.1749], ["Ga", 0.0, 0.5, 0.2155], ["Ga", 0.1667, 0.8333, 0.2155], ["Ga", 0.0, 0.0, 0.2155], ["Ga", 0.1667, 0.3333, 0.2155], ["Ga", 0.3333, 0.6667, 0.2155], ["Ga", 0.3333, 0.1667, 0.2155], ["Ga", 0.5, 0.5, 0.2155], ["Ga", 0.6667, 0.8333, 0.2155], ["Ga", 0.5, 0.0, 0.2155], ["Ga", 0.6667, 0.3333, 0.2155], ["Ga", 0.8333, 0.6667, 0.2155], ["Ga", 0.8333, 0.1667, 0.2155], ["N", 0.1667, 0.6667, 0.2287], ["N", 0.3333, 1.0, 0.2287], ["N", 0.1667, 0.1667, 0.2287], ["N", 0.3333, 0.5, 0.2287], ["N", 0.5, 0.8333, 0.2287], ["N", 0.5, 0.3333, 0.2287], ["N", 0.6667, 0.6667, 0.2287], ["N", 0.8333, 1.0, 0.2287], ["N", 0.6667, 0.1667, 0.2287], ["N", 0.8333, 0.5, 0.2287], ["N", 0.0, 0.8333, 0.2287], ["N", 1.0, 0.3333, 0.2287], ["H", 0.3333, 1.0, 0.2499], ["H", 0.1667, 0.1667, 0.2499], ["H", 0.3333, 0.5, 0.2499], ["H", 0.5, 0.8333, 0.2499], ["H", 0.6667, 0.6667, 0.2499], ["H", 0.6667, 0.1667, 0.2499], ["H", 0.8333, 0.5, 0.2499], ["H", 0.0, 0.8333, 0.2499], ["H", 1.0, 0.3333, 0.2499], ["O", 0.3703, 0.9599, 0.7354], ["O", 0.7555, 0.784, 0.9138], ["O", 0.2039, 0.4522, 0.7024], ["B", 0.8617, 0.457, 0.7454], ["B", 0.3331, 0.2326, 0.7331], ["O", 0.0956, 0.8388, 0.8703], ["O", 0.4679, 0.6499, 0.7841], ["O", 0.5175, 0.8698, 0.7444], ["O", 0.7422, 0.8881, 0.7736], ["O", 0.471, 0.4359, 0.9628], ["Ge", 0.6236, 0.8054, 0.9287], ["B", 0.8498, 0.9436, 0.6339], ["O", 0.8527, 0.5159, 0.6526], ["O", 0.5421, 0.5054, 0.6183], ["Ge", 0.2465, 0.3256, 0.6912], ["B", 0.7458, 0.7167, 0.7272], ["Ge", 0.555, 0.3787, 0.9408], ["O", 0.2454, 0.0205, 0.6621], ["Ge", 0.5793, 0.7691, 0.7593], ["O", 0.464, 0.2112, 0.9279], ["O", 0.2734, 0.7173, 0.7474], ["O", 0.5436, 0.0396, 0.9626], ["O", 0.213, 0.5314, 0.9193], ["O", 0.6974, 0.3536, 0.6191], ["Ge", 0.6826, 0.0925, 0.9405], ["Ge", 0.8053, 0.666, 0.9258], ["B", 0.5956, 0.2791, 0.6818], ["O", 0.2425, 0.7374, 0.9015], ["O", 0.9412, 0.7091, 0.8158], ["O", 0.6285, 0.1787, 0.6865], ["Ge", 0.1317, 0.4017, 0.8139], ["Ge", 0.1181, 0.6791, 0.7296], ["Ge", 0.3884, 0.0995, 0.6385], ["O", 0.2419, 0.2881, 0.7429], ["Ge", 0.0934, 0.9082, 0.6427], ["B", 0.4856, 0.1929, 0.8193], ["O", 0.1604, 0.9098, 0.9637], ["Ge", 0.2632, 0.8691, 0.8789], ["O", 0.9394, 0.4211, 0.6184], ["O", 0.1098, 0.9442, 0.8085], ["O", 0.7369, 0.8666, 0.6185], ["B", 0.247, 0.9621, 0.7307], ["O", 0.61, 0.5506, 0.6726], ["O", 0.9524, 0.2905, 0.6584], ["Ge", 0.0092, 0.1713, 0.9499], ["O", 0.7474, 0.4224, 0.7616], ["O", 0.7454, 0.4896, 0.8281], ["Ge", 0.4899, 0.4244, 0.6495], ["O", 0.1852, 0.8787, 0.6171], ["O", 0.8453, 0.6809, 0.961], ["O", 0.2849, 0.1961, 0.8988], ["O", 0.1254, 0.8396, 0.7255], ["O", 0.6582, 0.971, 0.9157], ["O", 0.8275, 0.1179, 0.7068], ["O", 0.0038, 0.4388, 0.8269], ["B", 0.0349, 0.2001, 0.8562], ["O", 0.4555, 0.282, 0.7508], ["O", 0.0869, 0.9624, 0.9212], ["O", 0.8572, 0.8394, 0.7365], ["B", 0.6743, 0.5254, 0.6939], ["B", 0.8592, 0.9242, 0.7576], ["O", 0.3991, 0.7955, 0.8079], ["Ge", 0.1033, 0.0923, 0.8975], ["O", 0.1785, 0.7736, 0.8166], ["B", 0.8004, 0.3601, 0.9513], ["O", 0.8629, 0.6524, 0.8628], ["O", 0.322, 0.3841, 0.6577], ["O", 0.288, 0.5554, 0.8177], ["B", 0.693, 0.3724, 0.8442], ["O", 0.2319, 0.182, 0.7953], ["B", 0.8529, 0.6194, 0.8346], ["O", 0.1211, 0.6139, 0.6973], ["O", 0.7638, 0.2673, 0.9296], ["O", 0.9364, 0.2265, 0.8672], ["O", 0.886, 0.6774, 0.6171], ["O", 0.3256, 0.6546, 0.9609], ["O", 0.6677, 0.4973, 0.9171], ["O", 0.3305, 0.6267, 0.6191], ["B", 0.2296, 0.0732, 0.8084], ["O", 0.9109, 0.1817, 0.6147], ["O", 0.2442, 0.0813, 0.7326], ["O", 0.6096, 0.6737, 0.7344], ["B", 0.8239, 0.4264, 0.6304], ["Ge", 0.9438, 0.3866, 0.8604], ["B", 0.3104, 0.814, 0.8248], ["B", 0.3325, 0.6201, 0.9343], ["O", 0.1905, 0.5477, 0.6583], ["O", 0.5561, 0.2693, 0.8425], ["O", 0.8439, 0.9814, 0.6603], ["O", 0.4587, 0.6696, 0.9204], ["O", 0.3595, 0.8671, 0.851], ["O", 0.0167, 0.0176, 0.9637], ["Ge", 0.7423, 0.2084, 0.7155], ["B", 0.9791, 0.3077, 0.6294], ["O", 0.9786, 0.5818, 0.7516], ["O", 0.1467, 0.3125, 0.9645], ["O", 0.1361, 0.3886, 0.6204], ["O", 0.8413, 0.1331, 0.9632], ["O", 0.872, 0.3787, 0.7243], ["Ge", 0.1292, 0.1984, 0.7692], ["B", 0.8999, 0.6506, 0.6438], ["O", 0.9751, 0.7625, 0.6616], ["O", 0.7744, 0.3542, 0.8639], ["O", 0.9538, 0.6979, 0.9079], ["O", 0.5577, 0.2034, 0.7961], ["B", 0.0789, 0.812, 0.8143], ["B", 0.3853, 0.8482, 0.7424], ["B", 0.2267, 0.5226, 0.6334], ["O", 0.768, 0.63, 0.7106], ["O", 0.9261, 0.4315, 0.9628], ["B", 0.1675, 0.5929, 0.9004], ["O", 0.6394, 0.1494, 0.7452], ["O", 0.0143, 0.1664, 0.915], ["O", 0.5061, 0.2639, 0.6597], ["B", 0.3841, 0.6667, 0.8021], ["O", 0.0784, 0.3164, 0.7829], ["O", 0.3457, 0.0948, 0.823], ["B", 0.09, 0.957, 0.9491], ["Ge", 0.5907, 0.2609, 0.7614], ["Ge", 0.9286, 0.143, 0.677], ["O", 0.3636, 0.025, 0.8972], ["O", 0.0366, 0.0784, 0.865], ["B", 0.3682, 0.1422, 0.9067], ["O", 0.0556, 0.5215, 0.8833], ["O", 0.9893, 0.9741, 0.6234], ["O", 0.1377, 0.2862, 0.8389], ["O", 0.3445, 0.1983, 0.6173], ["O", 0.6818, 0.3619, 0.9639], ["B", 0.1715, 0.5338, 0.6862], ["O", 0.3723, 0.2945, 0.7056], ["O", 0.9771, 0.0447, 0.7638], ["B", 0.9712, 0.7285, 0.8799], ["O", 0.6633, 0.8348, 0.9634], ["O", 0.0906, 0.1669, 0.6865], ["O", 0.4863, 0.0365, 0.6227], ["O", 0.6554, 0.3941, 0.6981]]}, "definitions": "The barrier for holes is the channel's valence edge less the insulator's, and that for electrons is the insulator's conduction edge less the channel's. By our own rule, the glass's valence edge passes over one filled level for every 20 anions, which in oxides usually puts it 0.2 to 0.7 eV under the highest, and with nitrogen can put it further. Its conduction edge passes over up to as many empty levels that are spread over fewer than ten atoms.", "run_times": ["r²SCAN and HSE06 on the channel's crystal (4 atoms): 11 s on 16 vCPUs (Intel Xeon).", "melt, quench and vibrations of the glass with PET-MAD, 6 runs (127 atoms): 1,217 to 2,558 s each on 4 vCPUs (AMD EPYC, Intel Xeon).", "r²SCAN relaxation of the glass in the DFT code, 6 runs (127 atoms): 387 to 857 s each on 16 vCPUs (Intel Xeon).", "levels of the glass in the DFT code, once with HSE06 and twice with dielectric-dependent PBE0, 6 runs (127 atoms): 443 to 646 s each on 16 vCPUs (Intel Xeon).", "melt and quench of the insulator on the channel with PET-MAD, 10 runs (304 atoms): 1,016 to 1,918 s each on 16 vCPUs (AMD EPYC).", "r²SCAN relaxation of the stack in the DFT code, 10 runs (394 atoms): 383 to 2,064 s each on 16 vCPUs (Intel Xeon)."]}